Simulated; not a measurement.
{"film": "amorphous InGaZnO₄ of low density (4.75 g/cm³)", "defect": "one added H", "method": "Plane-wave PAW DFT in VASP 6.6.1, with the potentials In_d, Ga_d_GW, Zn, O and H, at 450 eV, in a periodic amorphous cell of about 72 metal atoms, made self-consistent at the one k-point (¼, ¼, ¼). Each run begins with a rough one in PBEsol, which in a charged cell gives a BRMIX warning, as it starts from neutral atoms. Every run is a single point at a structure that r²SCAN relaxed in our DFT code, in a cell that a learned potential had quenched. A defect's structure is a minimum from a search about one site. It needn't be the lowest there, nor its charge the stable one. The cell has one defect for about 100 O, and a uniform background cancels any charge. Its O are matched to the perfect film's by the least movement, which also names any vacant site, and a distance from the defect is from the nearest of that site and its H. r²SCAN and LAK are meta-GGAs, and HSE06 is a screened hybrid. A quadrupole coupling, as NMR sees it, is C_Q = eQV_zz/h, where V_zz is the largest principal value in size of the electric field gradient at the nucleus, with the atoms at rest and no spin. η is that tensor's asymmetry, from 0 to 1, and near 1 the sign of C_Q means little. Q is 2.85783 for ²H, −25.58 for ¹⁷O, 772 for ¹¹⁵In, 107 for ⁷¹Ga and 122 for ⁶⁷Zn, in mb (Pyykkö, Mol. Phys. 116, 1328, 2018), the last good to 8%. The cores are frozen, so their polarisation is left out. The atoms described are any H, any hydroxyl's O, the nearest metal to any H on metal and, where electrons are trapped, the nearby metal or pair of metals whose spheres gain most s electrons in r²SCAN. Beside an H, those must also match the metals that hold the electrons in our DFT code. If that leaves no O or no metal, the most changed one is added, which is that within 4 Å whose 1s level the defect moves most, up or down. In, Ga and Zn count as bonded to O within 2.65, 2.35 and 2.5 Å, and to H within 2.45, 2.2 and 2.25, and H to O within 1.3.", "film's_making": "The film is modelled by 8 cubic, periodic and stoichiometric cells of 168 atoms, with no surface and no hydrogen of their own. A learned potential cooled each from a melt, at 10 K/ps from 1,900 to 700 K, in a swollen box that it then released, which left it less dense, with wider voids. r²SCAN relaxed the cells to zero pressure, though a cube keeps a shear stress of about 1 GPa, and aged them: it put a vacancy (neutral, and +2) or a proton at each O, or a hydride beside each metal atom, relaxed, undid that and relaxed again, and kept any form that was over 0.04 eV lower with no O–O or metal–metal bond. A wider search can still find lower ones. A sputtered or ALD film isn't made so, and its structure may differ.", "known_errors": "Against PySCF's r²SCAN with all electrons in 11 small molecules, the gradients at In, Ga and Zn were on average 10 to 12% too small with the usual potentials, and 2 to 4% with semicore ones, which free the next s and p shells. With either they were about 4% too small at O, and 3% too large at H. In four cells of amorphous InGaZnO₄, semicore potentials raised In's by 10%, Ga's by 9% and Zn's by 4%. No value here is corrected for that. In five defects' cells with the usual potentials, a cutoff of 600 eV or four k-points moved an element's in r²SCAN by under 1% on average. No larger cell was tried, and no second code has repeated a film.", "lab_check": "Against seven measured couplings of Zn, Ga and O in crystalline oxides and hydroxides, r²SCAN's median miss was 20%, which misses our bar of 15%, LAK's 20% and HSE06's 18%. r²SCAN's were 20 to 26% too small at three Ga, 43% at the one Zn, and up to 17% too large at three O. With semicore potentials, which we tried afterwards, its median miss was 18%. We found none at In or H, or in a film.", "series": "Quadrupole couplings: added H atoms in amorphous InGaZnO₄ of low density (4.75 g/cm³)", "cell": {"name": "cell 1, site 149", "atoms_with_no_defect": "In24 Ga24 Zn24 O96", "side_Å": 13.92, "film's_density_g/cm³": 4.75}, "charge": "−1", "hydrogen_is": "H on metal", "atoms_within_4_Å_of_the_defect_or_described_below,_by_their_numbers_in_this_cell,_xyz_in_Å": "H 168: 0.00 0.00 0.00; In 23: -0.53 -1.63 -0.18; O 149: -0.21 -1.37 -2.46; O 85: -1.78 -1.61 1.69; O 130: 0.48 -0.73 2.86; O 74: -2.99 -0.01 -1.05; Zn 48: -3.12 -0.09 0.85; O 86: 0.44 -3.21 0.71; Ga 43: -1.20 -0.15 3.16; O 115: -2.34 1.01 2.31; O 133: -1.85 -2.91 -1.35; Ga 39: 0.32 -0.15 -3.69; O 142: -0.36 3.69 -0.62; Zn 64: 0.37 -2.77 2.57; In 6: -2.42 -1.04 -2.80", "about_this_form": ["This form came from a search for H on metal, which usually isn't the lowest at this charge: in r²SCAN a hydroxyl beside a metal–metal bond is often lower."], "nuclei": [{"nucleus": "²H of atom 168", "is": "an H on metal", "neighbours_(and_how_many_O_each_metal_has)": "In at 1.72 Å (4 O); nearest O at 2.83 and 2.94 Å", "C_Q_MHz": {"r²SCAN": 0.06, "LAK": 0.063, "HSE06": 0.061}, "η": {"r²SCAN": 0.05, "LAK": 0.06, "HSE06": 0.05}}, {"nucleus": "¹⁷O of atom 133", "is": "the most changed O within 4 Å", "neighbours_(and_how_many_O_each_metal_has)": "In at 2.07 Å (5 O), In at 2.18 Å (4 O), In at 2.25 Å (5 O), In at 2.44 Å (6 O)", "from_the_defect_Å": 3.7, "in_the_perfect_film": "In at 2.08 Å (4 O), In at 2.10 Å (5 O), In at 2.23 Å (5 O), In at 2.56 Å (6 O)", "moved_from_there_Å": 0.35, "in_the_perfect_film_in_r²SCAN": {"C_Q_MHz": 2.13, "η": 0.59}, "C_Q_MHz": {"r²SCAN": -2.41, "LAK": -2.17, "HSE06": -2.61}, "η": {"r²SCAN": 0.33, "LAK": 0.23, "HSE06": 0.37}}, {"nucleus": "¹¹⁵In of atom 23", "is": "the nearest metal to an H on metal", "neighbours": "O at 2.06, 2.18, 2.25 and 2.32 Å; H at 1.72 Å; nearest metal Zn at 3.11 Å", "from_the_defect_Å": 1.72, "in_the_perfect_film": "O at 2.00, 2.05, 2.08 and 2.08 Å; nearest metal Zn at 3.13 Å", "moved_from_there_Å": 0.43, "in_the_perfect_film_in_r²SCAN": {"C_Q_MHz": -275, "η": 0.71}, "C_Q_MHz": {"r²SCAN": -473, "LAK": -462, "HSE06": -494}, "η": {"r²SCAN": 0.46, "LAK": 0.46, "HSE06": 0.46}}], "other_atoms_within_4_Å": {"columns": "the atom (and its neighbours), its distance from the defect in Å, C_Q in MHz in the perfect film in r²SCAN, the same here in r²SCAN, LAK and HSE06, and η here in r²SCAN", "rows": ["O 149 (In3Ga, was In2Ga) 2.83 -5.67 -3.11 -2.92 -3.17 0.46", "O 85 (InGa2Zn, was InGaZn) 2.94 -4.40 -2.91 -2.82 -2.99 0.96", "O 130 (InGaZn) 2.99 -4.25 -4.55 -4.31 -4.73 0.72", "O 74 (In2Zn) 3.17 5.36 5.14 4.59 5.45 0.64", "Zn 48 (4 O) 3.24 27.7 31.4 31.9 31.7 0.49", "O 86 (InZn2) 3.32 4.72 4.31 3.89 4.55 0.38", "Ga 43 (5 O, was 4 O) 3.38 24.7 29.7 30.2 30.7 0.76", "O 115 (Ga2Zn) 3.44 4.77 4.48 4.19 4.64 0.29", "Ga 39 (4 O) 3.71 17.4 23.5 23.5 24.5 0.31", "O 142 (Ga2Zn) 3.76 -4.53 -4.42 -4.26 -4.50 0.82", "Zn 64 (4 O) 3.80 -15.9 -17.8 -18.0 -18.7 0.95", "In 6 (6 O) 3.85 360 384 380 407 0.64"]}, "run_times": ["r²SCAN ground state, with core levels and field gradients, in VASP, 2 runs (168 to 169 atoms): 685 to 1,101 s each on 16 vCPUs (AMD EPYC).", "LAK ground state, with core levels and field gradients, in VASP (169 atoms): 1,042 s on 16 vCPUs (AMD EPYC).", "HSE06 ground state, with core levels and field gradients, in VASP (169 atoms): 3,384 s on 16 vCPUs (Intel Xeon)."]}